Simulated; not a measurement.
{"material": "amorphous Ga₉Se₉₁", "nominal_atomic_percent": {"Ga": 9.0, "Se": 91.0}, "how_its_cells_were_made": "A learned potential (a NEP) cooled 6 melts of about 100 atoms (starting temperature 1200 K) at 0.7 K/ps, under 0.3 GPa, and another, PET-MAD, annealed them. VASP, in r²SCAN+rVV10 without spin, then relaxed each glass's atoms and volume at 0 K. The melts were cooled under a load, which was chosen to bring six trial glasses near their measured densities. So fast a quench leaves more disorder than a real glass has, and the composition may really crystallise or unmix.", "cell": "Number 2 of 5. One cell's values scatter about the glass's.", "atoms_in_the_cell": {"Ga": 10, "Se": 93}, "structure": {"method": "A learned potential's quench, last relaxed in r²SCAN+rVV10 by our DFT code.", "cubic_cell_side_angstrom": 14.594, "positions_angstrom": {"Ga": [[8.72, 5.27, 2.29], [9.23, 13.72, 6.37], [8.92, 8.63, 2.74], [7.63, 2.26, 8.0], [6.27, 13.02, 8.49], [11.34, 4.65, 4.99], [9.1, 2.37, 4.67], [11.23, 1.86, 7.58], [4.25, 11.61, 6.15], [7.43, 10.51, 5.87]], "Se": [[5.82, 3.82, 7.94], [12.94, 4.78, 3.22], [0.53, 5.32, 10.25], [6.46, 5.99, 1.85], [13.75, 12.14, 10.45], [9.55, 10.59, 1.49], [6.07, 13.8, 1.24], [5.68, 3.39, 13.78], [2.19, 13.75, 9.43], [1.42, 10.71, 13.99], [12.2, 5.81, 6.9], [13.32, 7.15, 0.13], [0.21, 13.36, 4.15], [0.6, 2.23, 5.4], [9.21, 8.86, 5.27], [0.18, 3.46, 14.56], [11.18, 14.09, 7.63], [3.32, 7.99, 10.09], [11.43, 2.18, 5.15], [0.05, 1.76, 1.55], [13.67, 0.95, 9.87], [9.5, 13.35, 13.04], [8.32, 11.87, 7.71], [14.42, 6.31, 4.16], [5.57, 7.3, 9.89], [8.87, 4.77, 4.71], [11.6, 4.38, 11.86], [9.18, 3.31, 0.94], [11.62, 0.64, 10.98], [11.03, 10.46, 5.22], [13.56, 8.39, 3.48], [3.58, 12.72, 10.98], [3.4, 9.87, 12.99], [0.9, 0.05, 6.02], [14.34, 8.65, 11.48], [7.45, 10.36, 12.94], [12.74, 9.42, 14.39], [2.17, 5.79, 1.3], [7.49, 12.46, 12.02], [9.64, 3.21, 8.73], [2.53, 14.25, 0.46], [8.67, 1.48, 2.34], [10.29, 6.15, 8.21], [13.04, 9.38, 5.59], [0.28, 10.2, 9.77], [6.07, 5.6, 13.12], [2.32, 7.62, 8.03], [3.2, 7.26, 2.92], [12.15, 13.84, 1.77], [7.62, 0.99, 5.94], [11.87, 10.51, 1.72], [4.96, 13.8, 6.7], [4.17, 11.84, 3.67], [10.71, 8.46, 8.9], [9.0, 8.34, 10.47], [13.29, 2.8, 8.46], [13.39, 6.9, 10.25], [6.38, 10.63, 0.44], [7.19, 11.88, 3.89], [4.64, 9.06, 0.18], [2.31, 2.45, 3.64], [2.17, 10.69, 3.27], [11.64, 2.24, 12.77], [5.59, 5.16, 10.76], [5.92, 1.41, 11.08], [12.28, 1.56, 1.67], [3.19, 0.41, 3.44], [1.76, 9.6, 5.32], [10.3, 6.94, 1.86], [9.35, 5.14, 12.37], [3.44, 1.04, 8.75], [4.56, 3.0, 6.13], [5.28, 4.28, 4.29], [1.46, 5.41, 8.1], [12.43, 13.39, 4.08], [4.7, 14.47, 14.07], [11.46, 11.64, 10.37], [10.91, 11.52, 12.66], [9.8, 7.42, 12.53], [6.58, 8.03, 3.02], [5.4, 9.54, 6.5], [5.13, 11.39, 9.8], [7.4, 2.06, 12.9], [6.25, 1.13, 2.58], [9.28, 13.02, 4.06], [2.49, 1.91, 12.26], [0.12, 2.2, 12.55], [7.46, 0.33, 9.64], [1.27, 12.99, 13.51], [1.1, 7.08, 14.3], [3.46, 5.87, 4.7], [2.74, 2.88, 10.17], [2.0, 11.3, 6.9]]}}, "density": {"method": "The volume that VASP's r²SCAN+rVV10 gave after the learned potential's quench.", "known_error": "It was about 4% under the measured density in 32 chalcogenide glasses and films.", "g_per_cm3": 4.3}, "thermal_conductivity": {"method": "Calculated by the harmonic theory of Allen and Feldman, in r²SCAN+rVV10 without spin, by our plane-wave PAW DFT code. That relaxed the cell's atoms again at its volume, to 0.003 eV/Å, and found its force constants by perturbation theory, at 420 eV and Γ. They were interpolated to 4×4×4 wavevectors. The long-ranged forces of the Born charges are left out in this cell, where the filled and empty levels at that k-point, which may be a defect's, lie within 0.5 eV, and the levels there are smeared by 0.05 eV. A mode's diffusivity sums its couplings to the others by the heat flux, and we gave that sum's delta function a Gaussian's standard deviation of 0.34 meV, which is four spacings of the lower half of the modes. The modes have Bose–Einstein statistics, and the structure is frozen at every temperature. Anharmonicity, the long free paths of sound waves, any electrons' heat and a film's interfaces are left out.", "known_error": "It usually reads low, and it failed its check on changes. For about 35 chalcogenide glasses and films at room temperature, it gave a median of about 0.75 of the measured value, and 0.6 to 1.15 for eight in ten. Most bulk selenides read about 0.7, as did Ge₂Sb₂Te₅, the best-measured film, while one laboratory's films and two Te-rich glasses mostly read high. It followed the changes among bulk Ge–Ga–Se glasses, but among like tellurides it did worse than assuming none. Other temperatures are unchecked, and many such glasses soften or crystallise below 600 K.", "cautions": ["Some of these results are doubtful; see the notes after them."], "at_300_k_w_per_m_k": 0.135, "along_x_y_and_z_at_300_k_w_per_m_k": [0.149, 0.129, 0.127], "by_temperature_w_per_m_k": {"100 K": 0.125, "150 K": 0.131, "200 K": 0.133, "250 K": 0.134, "300 K": 0.135, "400 K": 0.136, "500 K": 0.136, "600 K": 0.136}, "notes_on_the_results": {"cautions": ["In this cell, some interpolated modes away from Γ are imaginary, and are left out."]}}, "notes_on_the_results": {"remarks": ["One melt gave no relaxation. The relaxation stalled."]}, "run_times": ["r²SCAN+rVV10 relaxation, perturbation theory and Allen–Feldman sums in our DFT code (103 atoms): 4,102 s on 16 vCPUs (AMD EPYC)."]}